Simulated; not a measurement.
{"formula": "KBe2F5", "space_group": "C2", "property": "effective masses", "method": {"name": "r²SCAN without spin–orbit coupling or phonons, as the bare bands' conductivity masses, averaged over each edge's carriers at 300 K", "program": "The DFT code and BoltzTraP2 26.3.1", "known_error": "We have no test on bands as narrow as its holes', whose masses depend strongly on the functional, and whose real carriers often hop as small polarons, while in our tests the electrons' masses of 12 semiconductors were 8% off HSE06's."}, "notes": ["A carrier's mass is the harmonic mean over directions.", "The distance to the next band is the least at one k-point, among the states within 0.1 eV of the edge.", "Coordinates of k are in the reciprocal axes of the conventional cell.", "The remaining notes are on the crystal's structure and ground state.", "The gap of a halide in r²SCAN is typically 25 to 35% too narrow, by our tests."], "structure": {"cell": {"a": 8.025, "b": 4.394, "c": 5.893, "beta": 95.03}, "sites": [["K", "2a", 0, 0, 0], ["Be", "4c", 0.1655, 0.5732, 0.5943], ["F", "2b", 0, 0.7405, 0.5], ["F", "4c", 0.1612, 0.4733, 0.8347], ["F", "4c", 0.1891, 0.3076, 0.4234]], "relaxed_in": "r²SCAN", "starting_structure": "a calculated one from the Alexandria database"}, "values": {"electron_mass_mₑ": 0.62, "electron_masses_by_direction_mₑ": {"at 4° from c": 0.61, "across that direction": 0.63}, "electron_density_of_states_mass_mₑ": 0.62, "effective_density_of_conduction_states_at_300_K_per_cm3": 1.2e+19, "conduction_bottom_at": "Γ", "distance_to_the_next_conduction_band_eV": 3.51, "hole_mass_mₑ": 9.6, "hole_masses_by_direction_mₑ": {"along c": 5.2, "along b": 12, "normal to the bc plane": 26}, "hole_density_of_states_mass_mₑ": 17, "effective_density_of_valence_states_at_300_K_per_cm3": 1.7e+21, "valence_top_at": "near k = (0.29, 0, 0.11)", "distance_to_the_next_valence_band_eV": 0.04}, "ground_state": {"method": "r²SCAN", "program": "dft", "energy_above_hull_meV_per_atom": 0, "magnetic_order": "none"}, "notes_on_the_results": {"notes": ["The valence band comes within 0.02 eV of its top at Γ too."]}, "run_times": {"this_property": ["r²SCAN single point with band energies, 3 runs (8 atoms, 96 k-points): from 6 s (bands at 1 k-point) to 16 s (bands at 164 k-points) on 4 vCPUs (AMD EPYC), summing to 35 s.", "r²SCAN single point with band energies, 3 runs (8 atoms, 96 k-points): from 6 s to 8 s (both of those: bands at 320 k-points) on 16 vCPUs (AMD EPYC), summing to 22 s.", "BoltzTraP2, band interpolation and Boltzmann transport (8 atoms, 5 bands, 588 irreducible k-points): 12 s on 4 vCPUs (Intel Xeon).", "Together these used 9.0 vCPU-minutes."]}}